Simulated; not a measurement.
{"formula": "LaZrSn", "space_group": "P4/nmm", "property": "a calculation that gave no result", "of": {"calculation": "magnetocrystalline anisotropy", "settings": {"functional": "r2SCAN", "self-consistent": false}}, "method": {"name": "magnetocrystalline anisotropy, for the crystal as relaxed in r²SCAN", "program": "dft"}, "notes": ["The remaining notes are on the crystal's structure and ground state.", "r²SCAN can give a metal moments that are too large, or that the real one lacks, and can choose the wrong order."], "structure": {"origin_choice": 2, "cell": {"a": 4.492, "c": 8.738}, "sites": [["La", "2c", 0.25, 0.25, 0.3508], ["Zr", "2a", 0.75, 0.25, 0], ["Sn", "2c", 0.25, 0.25, 0.7581]], "relaxed_in": "r²SCAN", "starting_structure": "a calculated one from the Alexandria database"}, "ground_state": {"method": "r²SCAN", "program": "dft", "energy_above_hull_meV_per_atom": 19, "magnetic_order": "ferromagnetic"}, "notes_on_the_results": {"notes": ["The anisotropy is not settled, since the spins' response to spin–orbit coupling could not be solved."]}, "run_times": {"this_calculation": ["r²SCAN single point with force-theorem magnetic anisotropy, stopped by an error (6 atoms, 216 k-points, spin-polarised): 25 s on 16 vCPUs (Intel Xeon)."]}}